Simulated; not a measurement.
{"formula": "Cs5Sb2Br12", "space_group": "C2/m", "property": "Bader charges", "method": {"name": "r²SCAN+rVV10, with Bader's analysis of the density", "program": "our DFT code", "known_error": "In our tests on over 100 crystals, our DFT code's and VASP's mean charges of an element differed by 0.01 e in the median, and by about 0.3 e at most, in perchlorates, where our DFT code's match a calculation with all the electrons."}, "notes": ["Sites are numbered by element in the order of the structure's list, and are given only where an element's atoms differ by 0.05 e or more.", "A Bader charge is not an oxidation state: in a salt it's usually smaller, and in an alloy it also counts how the atoms share the space.", "Our own script averages the atoms' charges, and gives any maximum of the density on a bond between two like atoms of a non-metal or metalloid to those atoms.", "Electrons between the atoms, as in an electride, count as an atom's unless the density has a maximum there.", "The values leave out spin–orbit coupling.", "The remaining notes are on the crystal's structure and ground state.", "Without a U, r²SCAN+rVV10 can turn an insulating oxide or halide with moments into a metal.", "r²SCAN+rVV10 can give a metal moments that are too large, or that the real one lacks, and can choose the wrong order."], "caution": "The crystal's structure or ground state is in some doubt; see the notes after the results.", "values": {"mean_charges_e": {"Cs": 0.86, "Sb": 1.47, "Br": -0.6}, "charges_of_unlike_sites_e": {"Br1": -0.63, "Br2": -0.57, "Br3": -0.61, "Br4": -0.6}, "mean_basin_volumes_Å3": {"Cs": 38.4, "Sb": 19.0, "Br": 39.5}}, "structure": {"cell": {"a": 21.936, "b": 7.714, "c": 10.751, "beta": 91.77}, "sites": [["Cs", "2a", 0, 0, 0], ["Cs", "4i", 0.3263, 0, 0.9905], ["Cs", "4i", 0.3303, 0, 0.5178], ["Sb", "4i", 0.1602, 0, 0.2486], ["Br", "4i", 0.1613, 0, 0.9861], ["Br", "4i", 0.1594, 0, 0.4989], ["Br", "8j", 0.0747, 0.2631, 0.236], ["Br", "8j", 0.248, 0.2561, 0.7476]], "relaxed_in": "r²SCAN+rVV10", "starting_structure": "a calculated one from the Alexandria database"}, "ground_state": {"method": "r²SCAN+rVV10", "program": "our DFT code", "energy_above_hull_meV_per_atom": 78, "magnetic_order": "ferromagnetic", "kind_of_order_is_decided_in_this_method": false}, "notes_on_the_results": {"notes": ["The basins leave out 23% of the cell, where the density is under 0.001 electrons per bohr³.", "The remaining notes are on the crystal's structure and ground state.", "The magnetic order is undecided, since the lowest states are too close to rank with confidence.", "By the formula's charges, its Sb has a partly filled s shell, so in the real crystal those ions may split into two valences, and have no moments. In our tests the lowest forms of BaBiO₃, SrBiO₃ and BiO₂ had two Bi sites and no moments."]}, "run_times": {"this_property": ["Our DFT code, r²SCAN+rVV10 single point with Bader charges (19 atoms, 120 k-points, spin-polarised): 2.8 min on 16 vCPUs (Intel Xeon)."]}}